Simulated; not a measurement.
{"material": "amorphous SiO₂/largely crystalline HfO₂ with an oxide layer of 75% Ti and 25% Tc", "family": "dipole layers between amorphous silica and largely crystalline hafnia", "design": {"dopant": "Tc", "codopant": "Ti", "share": 75}, "added_cations_1e14_per_cm2": {"Tc": 1.81, "Ti": 5.44}, "method": "Learned potentials made this structure. NEP89 quenched the two films, and PET-MAD relaxed them, and then, with every mass set to 25 u, melted the middle of the stack at 5000 K, held it at 3200 K for 4.5 ps, cooled it to 1400 K in 9 ps and then to 100 K, and relaxed it. r²SCAN at 500 eV (PAW, Γ point, dipole correction) then relaxed it for up to 12 steps, towards 0.12 eV/Å. Atoms tagged 0 stayed where the potentials put them, and those tagged 2 moved as one body. The undoped stacks' and crystalline oxides' values were calculated beforehand in the DFT code, with the same PAW files. A threshold shift is the vacuum step of a blank, which is the same stack with a layer of HfO₂, less this stack's. In trials with Tc alone, no chain of bonds joined the silica to the hafnia in 8 of 11 cells. The shift of such a cell is that of two separate faces with the oxide between them, and not of a bonded gate stack.", "check_against_measurements": "This method missed its check: for six elements, differences between mean shifts were 0.32 V off, where 0.25 was allowed and predicting no change gives 0.44. That supports a large change's direction, and not its size. The other quantities are unchecked. No measured shift was compared for Tc. Measured with Ti alone, in other stacks: about +0.25 V for 1 nm of its oxide (Maeng et al., Applied Physics Letters 96, 082905, 2010).", "limits": "There is no silicon channel, gate metal or fixed charge, and the layer was put at the interface by hand. The potentials have no explicit long-range electrostatics. PET-MAD's energies favour large dipoles more than r²SCAN's do, so it probably exaggerates differences between layers. The slab's free faces can set its gap. The melt's height is fixed by an assumed volume for each oxide, which the added thickness mostly repeats.", "note": "This is one small glass. Its step scatters from glass to glass by 0.6 to 1.2 V, depending on the layer, so only the mean of many is a prediction. A state's shares are as the DFT code divides it among the atoms, and another division would give other shares.", "zero_of_the_shifts": "The blank only adds HfO₂ to HfO₂, which should shift nothing, yet its vacuum step lies 0.26 ± 0.05 V from that of the stack with no layer, for an unknown cause. So the zero of these shifts is unsure by about that much, and those from the blank were mostly more negative than the measured ones.", "threshold_shift_of_all_cells_V": {"mean": -0.349, "standard_error": 0.079, "cells": 114, "mean_from_the_stack_with_no_layer": -0.101}, "r2SCAN": {"vacuum_step_hafnia_less_silica_eV": -1.745, "slab_gap_eV": 1.702, "highest_filled_state_shares": {"O": 0.94, "Si": 0.0, "Hf": 0.05, "Tc": 0.0, "Ti": 0.0}, "lowest_empty_state_shares": {"O": 0.49, "Si": 0.0, "Hf": 0.01, "Tc": 0.47, "Ti": 0.03}, "threshold_shift_V": 0.284, "largest_force_left_eV_per_angstrom": 0.082, "dopants": {"Tc": {"effective_coordination_number": 4.09, "oxygen_bond_angstrom": 1.732, "share_of_its_oxygens_on_Si": 0.0, "share_of_its_oxygens_on_Hf": 0.5}, "Ti": {"effective_coordination_number": 4.33, "oxygen_bond_angstrom": 1.863, "share_of_its_oxygens_on_Si": 0.5, "share_of_its_oxygens_on_Hf": 0.38}}, "Si_O_Si_bridges": 38, "oxygens_on_one_Si": 20, "O_O_bonds": 0}, "structure_from_the_learned_potentials": {"cell_angstrom": [10.5, 10.5, 30.0], "elements": "O Si O O O O O O O O O O O Si Si Si O O Si Si O O O O Si Si O Si Si O Si O Si O O O O Si O Si Si O O O Si O O O O O Si O O O O O O O Si O Si O Si O O Si Si Si Si O O O Hf O O Hf Hf O O O O O O O O O O O O Hf O O O Hf O Hf O O O O O O Hf O Hf O O Hf Hf Hf O O Hf O O O Hf Hf O O O O Hf O Hf Hf O Hf O Hf O Hf O O Hf Hf O O O Hf O O O Hf Tc O O O Ti Ti O O O Ti O Ti O O O O O Tc O O O Ti O O O Ti O", "tags": "011001110001000011001101111100011001001110000010100101100001111000110011111211222221112122211112112122211122112122221122112121221122211222111212111111111111111111111111111", "positions_angstrom": [[9.02, 7.674, 6.21], [7.868, 7.484, 13.496], [0.339, 1.987, 11.083], [6.569, 7.898, 8.82], [5.704, 0.952, 7.862], [7.12, 4.537, 16.193], [7.033, 6.235, 12.876], [2.675, 1.554, 10.04], [7.184, 9.766, 6.272], [5.627, 4.313, 5.644], [6.888, 3.154, 7.529], [2.38, 6.249, 13.049], [9.786, 10.264, 6.17], [10.114, 6.482, 6.548], [3.222, 9.884, 6.49], [6.782, 3.162, 5.901], [9.355, 7.375, 12.837], [5.193, 5.342, 18.333], [4.653, 4.762, 6.91], [9.652, 3.538, 6.185], [5.711, 6.024, 10.563], [1.821, 9.496, 9.889], [3.261, 10.345, 8.042], [5.778, 2.309, 9.946], [0.104, 3.523, 14.508], [1.851, 7.865, 9.86], [2.203, 1.129, 12.644], [9.862, 8.229, 11.561], [9.175, 4.836, 8.807], [6.327, 1.685, 5.41], [5.993, 0.391, 6.338], [6.968, 10.383, 9.945], [3.888, 7.568, 19.892], [0.166, 2.249, 6.043], [3.303, 5.57, 6.485], [2.628, 8.878, 13.06], [5.41, 5.811, 7.876], [2.508, 6.942, 6.902], [7.782, 0.894, 14.047], [6.66, 1.213, 10.84], [7.642, 8.998, 9.47], [2.224, 7.022, 8.495], [3.272, 8.268, 6.41], [9.987, 6.098, 8.14], [8.67, 9.215, 6.701], [1.891, 0.118, 5.869], [8.494, 8.434, 10.716], [4.352, 3.371, 7.746], [7.989, 2.066, 11.215], [10.084, 5.055, 5.738], [0.534, 0.724, 6.572], [9.695, 4.386, 10.251], [1.067, 7.062, 6.191], [8.076, 7.262, 15.094], [10.335, 1.943, 14.791], [8.748, 9.251, 8.322], [8.274, 3.358, 5.329], [9.363, 3.619, 7.768], [5.638, 2.512, 8.335], [5.962, 0.628, 12.198], [6.573, 10.441, 13.572], [4.774, 7.384, 12.686], [3.2, 7.516, 12.429], [4.597, 10.316, 5.77], [0.81, 0.624, 8.202], [6.348, 6.304, 9.076], [1.922, 2.104, 11.374], [5.581, 6.051, 12.194], [2.168, 0.381, 9.092], [7.698, 5.417, 9.071], [5.533, 10.386, 14.83], [3.056, 7.44, 10.83], [8.818, 1.053, 15.709], [0.443, 7.481, 10.599], [6.914, 1.354, 16.799], [2.063, 0.698, 24.238], [2.1, 9.974, 20.47], [3.887, 6.046, 20.439], [3.812, 7.096, 24.67], [3.812, 9.904, 24.611], [7.311, 9.905, 24.618], [7.314, 1.847, 24.669], [3.813, 4.654, 24.616], [9.065, 2.166, 19.974], [1.315, 1.615, 16.952], [9.305, 6.418, 19.851], [9.053, 4.701, 22.662], [3.835, 8.72, 21.102], [9.062, 7.422, 22.855], [9.062, 0.7, 24.241], [5.561, 9.949, 22.657], [7.224, 0.619, 20.105], [5.416, 2.843, 19.075], [5.565, 9.992, 20.427], [0.413, 8.732, 20.9], [2.063, 5.948, 24.243], [0.352, 3.694, 21.002], [4.481, 3.722, 16.204], [9.052, 9.949, 22.657], [0.914, 9.369, 17.713], [7.31, 4.656, 24.624], [5.562, 4.7, 22.662], [5.564, 0.699, 24.242], [7.189, 3.415, 21.074], [5.6, 4.525, 20.367], [7.302, 8.852, 21.047], [3.812, 1.844, 24.668], [0.313, 3.285, 23.143], [8.966, 5.174, 17.217], [2.147, 4.594, 20.511], [2.06, 4.696, 22.66], [5.366, 8.089, 19.362], [3.814, 8.534, 23.14], [2.063, 2.17, 22.851], [5.563, 7.421, 22.857], [2.06, 9.945, 22.656], [0.333, 7.59, 19.047], [8.918, 4.431, 20.423], [0.31, 9.904, 24.608], [0.314, 7.096, 24.668], [3.879, 0.755, 20.874], [8.997, 8.954, 19.057], [0.313, 8.533, 23.139], [1.378, 6.008, 19.478], [7.313, 3.29, 23.146], [9.086, 10.35, 20.544], [7.314, 7.098, 24.671], [3.813, 3.285, 23.142], [0.451, 0.684, 20.249], [7.388, 2.138, 18.697], [0.314, 1.845, 24.668], [9.061, 5.951, 24.246], [5.565, 2.172, 22.857], [7.0, 5.926, 20.67], [7.499, 7.429, 19.537], [5.564, 5.95, 24.247], [9.063, 2.173, 22.855], [0.312, 4.655, 24.614], [9.893, 4.395, 15.67], [0.29, 2.33, 18.856], [3.887, 3.468, 21.002], [2.063, 7.419, 22.853], [9.245, 9.681, 15.994], [7.312, 8.539, 23.143], [5.482, 5.012, 16.628], [5.106, 0.392, 18.608], [6.786, 9.13, 17.017], [3.584, 10.159, 16.593], [9.471, 3.081, 11.476], [2.887, 4.536, 13.131], [10.168, 4.209, 18.554], [9.861, 3.808, 13.074], [2.406, 3.608, 11.658], [5.683, 10.444, 16.698], [9.234, 1.814, 17.576], [8.438, 8.175, 16.596], [7.725, 4.156, 18.69], [4.997, 6.335, 15.715], [0.023, 9.577, 12.249], [1.35, 10.142, 15.17], [4.719, 4.793, 12.798], [1.911, 10.489, 16.853], [7.158, 8.931, 13.261], [2.549, 0.537, 18.781], [1.713, 3.836, 14.367], [1.408, 10.142, 13.275], [2.547, 8.22, 19.198], [9.984, 7.037, 17.231], [2.288, 3.065, 19.132], [3.83, 1.89, 19.434], [7.547, 6.737, 17.665]]}, "structure_after_r2SCAN": {"cell_angstrom": [10.5, 10.5, 30.0], "elements": "O Si O O O O O O O O O O O Si Si Si O O Si Si O O O O Si Si O Si Si O Si O Si O O O O Si O Si Si O O O Si O O O O O Si O O O O O O O Si O Si O Si O O Si Si Si Si O O O Hf O O Hf Hf O O O O O O O O O O O O Hf O O O Hf O Hf O O O O O O Hf O Hf O O Hf Hf Hf O O Hf O O O Hf Hf O O O O Hf O Hf Hf O Hf O Hf O Hf O O Hf Hf O O O Hf O O O Hf Tc O O O Ti Ti O O O Ti O Ti O O O O O Tc O O O Ti O O O Ti O", "tags": "011001110001000011001101111100011001001110000010100101100001111000110011111211222221112122211112112122211122112122221122112121221122211222111212111111111111111111111111111", "positions_angstrom": [[9.02, 7.674, 6.21], [7.982, 7.374, 13.424], [0.428, 1.937, 10.895], [6.569, 7.898, 8.82], [5.704, 0.952, 7.862], [7.486, 4.22, 16.032], [7.061, 6.196, 12.802], [2.779, 1.572, 9.959], [7.184, 9.766, 6.272], [5.627, 4.313, 5.644], [6.888, 3.154, 7.529], [2.421, 6.216, 13.113], [9.786, 10.264, 6.17], [10.114, 6.482, 6.548], [3.222, 9.884, 6.49], [6.782, 3.162, 5.901], [9.447, 7.293, 12.73], [5.633, 4.927, 18.239], [4.653, 4.762, 6.91], [9.652, 3.538, 6.185], [5.683, 6.038, 10.544], [1.868, 9.505, 9.913], [3.261, 10.345, 8.042], [5.805, 2.298, 9.956], [0.412, 3.016, 14.371], [1.877, 7.873, 9.851], [2.272, 1.117, 12.521], [9.883, 8.247, 11.504], [9.175, 4.836, 8.807], [6.327, 1.685, 5.41], [5.993, 0.391, 6.338], [6.931, 10.362, 9.912], [4.28, 7.12, 19.749], [0.166, 2.249, 6.043], [3.303, 5.57, 6.485], [2.554, 8.898, 12.981], [5.41, 5.811, 7.876], [2.508, 6.942, 6.902], [8.038, 0.742, 14.039], [6.699, 1.187, 10.817], [7.636, 8.993, 9.455], [2.224, 7.022, 8.495], [3.272, 8.268, 6.41], [9.987, 6.098, 8.14], [8.67, 9.215, 6.701], [1.891, 0.118, 5.869], [8.489, 8.456, 10.712], [4.352, 3.371, 7.746], [8.072, 1.997, 11.134], [10.084, 5.055, 5.738], [0.534, 0.724, 6.572], [9.709, 4.388, 10.257], [1.067, 7.062, 6.191], [8.294, 7.007, 14.976], [10.799, 1.349, 14.436], [8.748, 9.251, 8.322], [8.274, 3.358, 5.329], [9.363, 3.619, 7.768], [5.638, 2.512, 8.335], [6.118, 0.602, 12.235], [6.774, 10.364, 13.558], [4.767, 7.388, 12.688], [3.176, 7.516, 12.448], [4.597, 10.316, 5.77], [0.81, 0.624, 8.202], [6.348, 6.304, 9.076], [1.994, 2.117, 11.267], [5.583, 6.069, 12.167], [2.168, 0.381, 9.092], [7.698, 5.417, 9.071], [5.759, 10.266, 14.828], [3.028, 7.379, 10.852], [9.184, 0.727, 15.634], [0.44, 7.515, 10.528], [7.315, 0.946, 16.771], [2.468, 0.217, 24.104], [2.48, 9.509, 20.341], [4.281, 5.604, 20.315], [4.217, 6.616, 24.536], [4.217, 9.423, 24.477], [7.716, 9.424, 24.484], [7.719, 1.366, 24.535], [4.218, 4.173, 24.482], [9.479, 1.775, 19.894], [1.731, 1.248, 16.834], [9.693, 5.941, 19.659], [9.458, 4.22, 22.528], [4.224, 8.252, 20.97], [9.467, 6.941, 22.72], [9.467, 0.219, 24.107], [5.966, 9.468, 22.523], [7.632, 0.146, 19.996], [5.805, 2.392, 18.962], [5.963, 9.533, 20.322], [0.782, 8.257, 20.743], [2.468, 5.468, 24.109], [0.779, 3.238, 20.871], [4.801, 3.624, 15.943], [9.457, 9.468, 22.522], [1.242, 8.988, 17.671], [7.716, 4.175, 24.49], [5.967, 4.219, 22.527], [5.969, 0.218, 24.108], [7.577, 2.937, 20.919], [5.999, 4.075, 20.249], [7.714, 8.379, 20.917], [4.218, 1.364, 24.534], [0.718, 2.804, 23.008], [9.349, 4.707, 17.126], [2.554, 4.166, 20.382], [2.465, 4.215, 22.526], [5.767, 7.638, 19.246], [4.22, 8.053, 23.006], [2.468, 1.689, 22.717], [5.968, 6.94, 22.723], [2.465, 9.464, 22.521], [0.717, 7.117, 18.87], [9.336, 3.965, 20.302], [0.716, 9.423, 24.474], [0.719, 6.616, 24.534], [4.268, 0.286, 20.774], [9.363, 8.468, 18.891], [0.718, 8.052, 23.004], [1.768, 5.564, 19.356], [7.718, 2.809, 23.011], [9.486, 9.835, 20.406], [7.719, 6.617, 24.537], [4.218, 2.804, 23.008], [0.825, 0.223, 20.198], [7.808, 1.699, 18.647], [0.72, 1.364, 24.533], [9.466, 5.47, 24.112], [5.97, 1.691, 22.722], [7.424, 5.445, 20.559], [7.881, 6.951, 19.419], [5.969, 5.469, 24.112], [9.468, 1.692, 22.72], [0.717, 4.174, 24.48], [10.101, 3.552, 15.666], [0.723, 1.863, 18.785], [4.291, 2.998, 20.884], [2.468, 6.938, 22.719], [9.529, 9.346, 15.842], [7.717, 8.058, 23.008], [5.888, 4.781, 16.499], [5.455, -0.062, 18.533], [7.121, 8.734, 16.911], [3.915, 9.69, 16.56], [9.558, 2.986, 11.386], [2.956, 4.502, 13.068], [10.573, 3.73, 18.428], [10.084, 3.482, 13.045], [2.43, 3.636, 11.566], [6.028, 10.076, 16.658], [9.673, 1.235, 17.558], [8.775, 7.8, 16.493], [8.129, 3.714, 18.552], [5.478, 6.223, 15.743], [0.006, 9.607, 12.22], [1.652, 9.764, 15.16], [4.76, 4.781, 12.766], [2.249, 10.083, 16.772], [7.296, 8.834, 13.25], [2.872, 0.163, 18.708], [1.948, 3.559, 14.306], [1.362, 10.237, 13.245], [2.95, 7.782, 19.048], [10.362, 6.562, 17.048], [2.711, 2.67, 19.006], [4.217, 1.469, 19.362], [7.927, 6.317, 17.532]]}, "run_times": ["melt and quench of 2 cells with the learned potential PET-MAD, 64 runs (171 atoms): 2,274 to 5,690 s each on 4 vCPUs (AMD EPYC, Intel Xeon).", "r²SCAN relaxation, 128 runs (171 atoms): 137 to 883 s each on 16 vCPUs (AMD EPYC, Intel Xeon).", "HSE06 single point, 3 runs (171 atoms): 1,009 to 1,162 s each on 16 vCPUs (AMD EPYC)."]}